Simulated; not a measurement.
{"formula": "Ag3AuIn3O8", "space_group": "P-1", "property": "band gap and magnetic moments under pressure", "method": {"name": "r²SCAN, from cells of slightly less and more volume with the shape and atoms relaxed, at 0 K", "program": "dft", "known_error": "In our tests of r²SCAN on nine mostly stiff crystals without moments, the gap's dE/d ln V was on average 1.0 eV from the measured one and its dE/dP 7 meV per GPa, though a soft crystal's error per GPa can be many times that, and those tests say nothing of a magnet's slopes."}, "notes": ["The slopes leave out spin–orbit coupling, which can change them.", "The remaining notes are on the crystal's structure and ground state.", "The gap of an oxide of Zn, Cd, In or tetravalent Sn in r²SCAN is often half the real one.", "r²SCAN can choose the wrong magnetic order, or give one to a crystal that really has none."], "caution": "Some of these results are doubtful; see the notes after them.", "values": {"gap_slope_with_pressure_meV_per_GPa": 13.7, "gap_slope_with_log_volume_eV": -1.2, "least_direct_gap_slope_with_log_volume_eV": null, "log_moment_slope_with_log_volume": -0.1, "hydrostatic_bulk_modulus_GPa": 87.1}, "structure": {"cell": {"a": 6.477, "b": 6.549, "c": 7.147, "alpha": 64.81, "beta": 67.85, "gamma": 60.78}, "sites": [["Ag", "1a", 0, 0, 0], ["Ag", "1c", 0, 0.5, 0], ["Ag", "1d", 0.5, 0, 0], ["Au", "1g", 0, 0.5, 0.5], ["In", "1b", 0, 0, 0.5], ["In", "1f", 0.5, 0, 0.5], ["In", "1h", 0.5, 0.5, 0.5], ["O", "2i", 0.1099, 0.6033, 0.6677], ["O", "2i", 0.1308, 0.0818, 0.681], ["O", "2i", 0.3518, 0.3939, 0.3475], ["O", "2i", 0.3733, 0.89, 0.3285]], "relaxed_in": "r²SCAN", "starting_structure": "a calculated one from the Alexandria database"}, "ground_state": {"method": "r²SCAN", "program": "dft", "energy_above_hull_meV_per_atom": 113, "band_gap_eV": 0.41, "band_gap_with_spin_orbit_eV": 0.43, "magnetic_order": "antiferromagnetic"}, "notes_on_the_results": {"notes": ["With 2% less and more volume (steps of 0.02 in ln V), and the shape and atoms relaxed, in the same magnetic order, the pressure changes by +1.65 and −1.83 GPa, which is a bulk modulus of 87.1 GPa. Each 1% of volume changes a by 0.29%, b by 0.33% and c by 0.59%, and the angles too.", "The r²SCAN gap changes by +20 meV when squeezed and by −28 meV when stretched, so dE/d ln V is −1.20 eV and dE/dP is 13.7 meV per GPa.", "The least direct gap changes by +28 meV when squeezed and by −38 meV when stretched. Those make no single slope. The squeezed side alone gives a dE/d ln V of −1.41 eV and the stretched side −1.91, and neither counts as a result.", "The integral of the spin density's size, which is 0.07 μB per atom, changes by +0.22% when squeezed and by −0.17% when stretched, so d ln m/d ln V is −0.10.", "The remaining notes are on the crystal's structure and ground state.", "The crystal's relaxation began in space group C2/m with 15 atoms in the primitive cell, and didn't keep that symmetry."]}, "run_times": {"this_property": ["r²SCAN relaxation in a fixed cell, 9 runs (30 atoms, 90 k-points, spin-polarised): from 37 s (1 step) to 3.2 min (4 steps) on 16 vCPUs, summing to 16 min.", "r²SCAN single point with band energies, 3 runs (30 atoms, 90 k-points, spin-polarised): from 48 s (bands at 53 k-points) to 56 s (bands at 45 k-points) on 16 vCPUs (AMD EPYC), summing to 2.5 min.", "Together these used 4.8 vCPU-hours."]}}